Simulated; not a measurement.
{"material": "amorphous Nb₅₁Bi₄₀Hf₉ oxide", "family": "optical oxide films and glasses", "design": {"base": "Nb", "second": "Hf", "second_percent": 9, "third": "Bi", "third_percent": 40, "fourth": null, "fourth_percent": 0}, "nominal_atomic_percent": {"Bi": 13.09, "Hf": 2.95, "Nb": 16.69, "O": 67.27}, "method": "One cell of this glass, which learned potentials quenched from the melt and DFT then relaxed. One cell's values scatter about the glass's. Springs kept the hot anions from pairing. So fast a quench leaves more disorder than a real glass has, and the composition may really crystallise or unmix. VASP then calculated the cells in r²SCAN+rVV10 at one k-point, without spin. A cell counts as relaxed if no force is over 0.15 eV/Å. A learned potential proposes how the ions follow a strain or a field, and directions in which it slides are pinned. That can leave one cell's modulus a fifth too high. The moduli are Voigt's averages, an upper bound. Neighbours are counted within 1.32 times the cation's usual distance to its three nearest anions, and their means are over the cations. The mean bond length averages each kind of bond's median. The formation energy is from the elements' crystals and molecules, whose runs had their own cutoff and k-meshes, with no correction. The electrons' responses are plain r²SCAN's. The spectrum is of independent electrons on a finer mesh, with the empty bands raised by HSE06's shift. Tauc's line is fitted where α is 30,000 to 200,000 per cm, and no gap is given where it ends well below the cells' lowest transitions. The index is at 633 nm, from ε∞ in a finite field, with that spectrum's dispersion.", "check_against_measurements": {"summary": "Against measurements on dense films and bulk glasses of oxides and oxynitrides, this method's mean error, and its root-mean-square error in a change, were: density 1% low and 5% (45 cases); Young's modulus 18% low and 21% (29 cases); index 1% high and 3% (34 cases); dielectric constant κ 3% low and 37% (76 cases); Tauc gap 13% low and 23% (31 cases, and 1 with no value). Over amorphous materials of all sorts, they were 1% high and 2% for 50 bond lengths, and 1% high and 13% for 53 coordination numbers. No formation energy or thermal conductivity was compared.", "properties": {"density": {"bar": "met", "least_change_taken_as_resolved": "12%"}, "Young's modulus": {"bar": "missed, with an error in a change of 21% (23% among films), against a bar of 11% and 64% for predicting no change", "least_change_taken_as_resolved": "26%"}, "refractive index": {"bar": "missed, with an error in a change of 4.1% among films, against a bar of 3.5% and 19% for predicting no change", "least_change_taken_as_resolved": "7%"}, "dielectric constant κ": {"bar": "missed, with an error in a change of 37% (45% among films), against a bar of 15% and 90% for predicting no change", "least_change_taken_as_resolved": "57%"}, "Tauc gap": {"bar": "missed, with an error in a change of 23%, against a bar of 9% and 39% for predicting no change", "least_change_taken_as_resolved": "26%"}, "mean bond length": {"bar": "missed, with an error in a change of 2.7% among films, against a bar of 2% and 22% for predicting no change", "least_change_taken_as_resolved": "4%"}, "mean coordination number": {"bar": "missed, with an error in a change of 13% (15% among films), against a bar of 10% and 69% for predicting no change", "least_change_taken_as_resolved": "17%"}}}, "atoms_in_the_cell": {"Bi": 13, "Hf": 3, "Nb": 17, "O": 68}, "density_g_per_cm3": 6.256, "youngs_modulus_gpa": 51.901, "mean_coordination": 5.515, "mean_bond_length_angstrom": 2.097, "formation_energy_ev_per_atom": -2.442, "bulk_modulus_gpa": 37.467, "shear_modulus_gpa": 20.448, "hse06_gap_between_levels_at_gamma_ev": 3.707, "failures": ["It gave no response to a field. Its Born charges missed their sum rule by over 0.1 e an atom, as a stalled run's can, and it is left out."], "structure_from_the_learned_potential": {"cubic_cell_side_angstrom": 11.677, "positions_angstrom": {"Bi": [[11.217, 4.492, 11.099], [11.323, 0.648, 5.346], [9.27, 6.969, 6.926], [2.043, 0.866, 8.95], [7.679, 3.789, 1.42], [1.898, 9.129, 9.983], [8.267, 10.105, 0.352], [6.053, 7.561, 8.054], [3.437, 4.555, 9.324], [10.076, 6.988, 2.177], [8.789, 10.513, 8.233], [2.186, 9.107, 3.665], [0.461, 10.884, 0.86]], "Hf": [[10.364, 8.205, 10.279], [5.36, 1.891, 9.764], [5.107, 2.73, 3.898]], "Nb": [[2.539, 3.053, 5.678], [0.926, 6.23, 5.469], [11.047, 3.979, 7.257], [5.281, 4.421, 6.682], [6.481, 11.469, 3.394], [3.748, 3.002, 0.535], [5.266, 10.425, 9.959], [4.306, 6.347, 3.629], [7.789, 5.438, 4.423], [9.81, 1.22, 2.468], [8.089, 4.395, 9.604], [4.088, 11.62, 1.305], [0.489, 9.564, 7.024], [9.245, 9.256, 4.499], [8.194, 2.179, 5.82], [2.062, 6.274, 0.982], [6.04, 8.692, 4.851]], "O": [[7.527, 9.662, 3.544], [5.819, 10.747, 1.742], [10.314, 9.058, 2.99], [9.62, 10.975, 4.879], [2.852, 10.56, 2.249], [4.026, 10.447, 11.413], [1.756, 7.816, 2.017], [9.438, 4.578, 8.302], [1.904, 10.323, 7.974], [4.158, 8.302, 3.722], [0.207, 5.69, 1.083], [11.242, 5.972, 6.965], [0.8, 10.473, 5.384], [4.926, 3.86, 10.916], [3.126, 4.48, 6.87], [7.625, 8.756, 5.955], [8.046, 0.441, 2.439], [3.865, 6.046, 1.883], [2.93, 2.868, 3.902], [2.588, 6.21, 4.469], [0.415, 3.579, 8.65], [6.695, 1.404, 4.561], [10.817, 6.289, 10.254], [1.341, 11.263, 10.599], [8.151, 0.76, 6.853], [4.676, 9.048, 8.852], [10.188, 0.063, 0.894], [1.768, 1.58, 6.412], [4.506, 2.632, 5.872], [5.03, 8.075, 6.234], [10.786, 10.868, 7.542], [4.845, 0.912, 2.955], [9.639, 2.885, 1.659], [9.37, 1.865, 4.276], [4.812, 3.438, 1.98], [11.513, 0.748, 3.136], [9.485, 10.251, 10.261], [6.677, 9.444, 10.698], [6.96, 3.813, 3.609], [5.47, 10.493, 4.744], [11.567, 6.569, 4.104], [5.076, 1.339, 0.027], [6.496, 0.137, 9.488], [6.18, 6.948, 3.796], [8.862, 7.07, 4.252], [8.994, 4.514, 11.289], [4.807, 4.787, 4.672], [4.816, 5.886, 7.957], [10.104, 2.461, 6.761], [9.117, 8.243, 8.637], [2.804, 1.378, 1.097], [2.349, 6.856, 11.002], [8.333, 5.509, 2.353], [6.722, 5.738, 6.095], [6.891, 3.287, 6.662], [3.076, 2.468, 10.089], [2.372, 4.298, 0.476], [9.216, 8.165, 0.359], [7.253, 2.768, 9.742], [4.086, 0.294, 9.09], [0.161, 8.571, 8.823], [9.041, 4.493, 5.323], [4.925, 3.354, 8.347], [1.33, 7.916, 6.247], [0.203, 9.012, 11.472], [7.018, 5.801, 9.491], [10.341, 8.609, 6.051], [0.757, 4.147, 5.725]]}}, "structure_relaxed_by_dft": {"cubic_cell_side_angstrom": 11.626, "positions_angstrom": {"Bi": [[11.168, 4.46, 11.075], [11.27, 0.636, 5.37], [9.239, 6.896, 6.912], [1.956, 0.859, 8.943], [7.665, 3.731, 1.409], [1.905, 9.091, 9.965], [8.211, 10.11, 0.304], [6.018, 7.553, 8.036], [3.305, 4.528, 9.291], [10.056, 6.966, 2.168], [8.738, 10.502, 8.139], [2.196, 9.04, 3.705], [0.446, 10.751, 0.934]], "Hf": [[10.287, 8.18, 10.213], [5.284, 1.904, 9.726], [5.099, 2.702, 3.887]], "Nb": [[2.542, 3.005, 5.64], [0.969, 6.169, 5.436], [11.108, 3.934, 7.26], [5.231, 4.443, 6.672], [6.478, 11.402, 3.364], [3.689, 3.009, 0.559], [5.214, 10.401, 9.895], [4.318, 6.308, 3.548], [7.723, 5.412, 4.408], [9.807, 1.22, 2.434], [8.086, 4.381, 9.566], [4.057, 11.568, 1.302], [0.498, 9.501, 6.996], [9.207, 9.209, 4.508], [8.16, 2.256, 5.751], [2.034, 6.277, 0.958], [6.008, 8.64, 4.826]], "O": [[7.5, 9.575, 3.517], [5.802, 10.684, 1.716], [10.326, 9.029, 3.029], [9.507, 10.931, 4.919], [2.836, 10.538, 2.297], [3.981, 10.387, 11.373], [1.728, 7.832, 1.97], [9.483, 4.433, 8.309], [1.889, 10.3, 7.954], [4.21, 8.258, 3.625], [0.162, 5.683, 1.108], [11.239, 5.918, 6.942], [0.824, 10.388, 5.339], [4.834, 3.887, 10.861], [3.088, 4.527, 6.753], [7.587, 8.688, 5.956], [8.025, 0.448, 2.422], [3.842, 6.027, 1.8], [2.918, 2.836, 3.859], [2.614, 6.236, 4.387], [0.586, 3.548, 8.634], [6.684, 1.371, 4.581], [10.743, 6.257, 10.185], [1.303, 11.195, 10.615], [8.212, 0.913, 6.894], [4.581, 9.047, 8.786], [10.114, 0.007, 0.879], [1.728, 1.552, 6.405], [4.479, 2.616, 5.847], [4.961, 8.025, 6.18], [10.77, 10.876, 7.463], [4.859, 0.907, 2.935], [9.675, 2.881, 1.587], [9.338, 1.863, 4.225], [4.802, 3.454, 1.981], [11.476, 0.707, 3.098], [9.468, 10.247, 10.159], [6.638, 9.38, 10.565], [6.958, 3.746, 3.614], [5.445, 10.44, 4.721], [11.534, 6.516, 4.083], [5.035, 1.352, 0.056], [6.459, 0.172, 9.452], [6.2, 6.889, 3.756], [8.846, 6.992, 4.304], [8.924, 4.549, 11.278], [4.821, 4.773, 4.642], [4.772, 5.85, 7.993], [10.205, 2.449, 6.662], [9.013, 8.215, 8.59], [2.767, 1.38, 1.12], [2.318, 6.812, 10.906], [8.317, 5.465, 2.374], [6.672, 5.781, 6.113], [6.817, 3.316, 6.641], [3.027, 2.435, 10.112], [2.283, 4.288, 0.482], [9.162, 8.155, 0.358], [7.171, 2.807, 9.742], [4.028, 0.305, 9.05], [0.15, 8.518, 8.766], [8.924, 4.399, 5.357], [4.796, 3.313, 8.291], [1.352, 7.857, 6.233], [0.19, 8.912, 11.422], [7.089, 5.828, 9.324], [10.299, 8.569, 6.068], [0.773, 4.113, 5.655]]}}, "run_times": ["melt and quench on the learned potential PET-MAD-S 1.6 (with VASP's single points, to correct its pressure), 6 runs (100 to 101 atoms): 10,911 to 14,157 s each on 4 vCPUs (AMD EPYC, Intel Xeon).", "r²SCAN+rVV10 relaxation in VASP, 6 runs (100 to 101 atoms): 651 to 1,829 s each on 16 vCPUs (AMD EPYC, Intel Xeon).", "r²SCAN response to a field in VASP, with no result, 2 runs: 6,465 to 8,384 s each on 16 vCPUs (AMD EPYC).", "r²SCAN+rVV10 elastic constants in VASP, 6 runs (100 to 101 atoms): 1,032 to 2,048 s each on 16 vCPUs (AMD EPYC, Intel Xeon).", "HSE06 levels in VASP, 4 runs (100 to 101 atoms): 288 to 379 s each on 16 vCPUs (AMD EPYC, Intel Xeon).", "r²SCAN optical spectrum in VASP, 4 runs (100 to 101 atoms): 1,030 to 1,299 s each on 16 vCPUs (AMD EPYC).", "r²SCAN response to a field in VASP, 2 runs (101 atoms): 1,422 to 8,030 s each on 16 vCPUs (AMD EPYC, Intel Xeon).", "r²SCAN response to a field in VASP (again, by damped steps, as the Born charges had missed their sum rule), with no result: 6,244 s on 16 vCPUs (Intel Xeon).", "r²SCAN response to a field in VASP (again, by damped steps, as the Born charges had missed their sum rule) (101 atoms): 3,561 s on 16 vCPUs (Intel Xeon).", "r²SCAN+rVV10 force constants in VASP (101 atoms): 770 s on 16 vCPUs (Intel Xeon)."]}